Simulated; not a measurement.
{"formula": "Pd4Au4In", "space_group": "I4/mmm", "property": "optical response and colour of a metal", "method": {"name": "r²SCAN", "program": "dft", "known_error": "In our tests on 21 metals, its reflectance near 633 nm missed the measured one by 4 percentage points in the median, but by 19 to 28 in copper, TiN and AuAl₂, and in an earlier test by 38 in VN."}, "notes": ["The spectrum is that of independent particles, without local fields or spin–orbit coupling. The free electrons' damping isn't calculated, but taken as 0.1 eV. The transitions between bands are smeared by 0.1 eV, and their lifetimes, which would smooth peaks and dips, are left out.", "A reflectance is a flat surface's at normal incidence, and the colour is that of its mirror reflection in daylight. They and ε are means over polarisations. The film is free-standing and has that mean ε, and the sunlight is AM1.5G. The sphere is far smaller than the wavelength, and a value for a range is a mean over photon energy.", "r²SCAN puts the filled d bands of Au too high, so any transitions from them begin too low, in a true metal by some tenths of an eV.", "The lowest plasmon is taken as the first energy at which ε₁ rises through zero with an ε₂ under 2, or under 5 if that zero is sharp."], "values": {"unscreened_plasma_energy_of_free_electrons_eV": 6.85, "least_unscreened_plasma_energy_over_polarisations_eV": 6.56, "polarisation_of_plasmon_and_onset": "along c", "lowest_plasmon_eV": null, "interband_onset_eV": null, "reflectance_percent": {"450 nm": 48, "550 nm": 54, "633 nm": 60, "650 nm": 61}, "permittivity_at_633_nm": {"ε1": -6.9, "ε2": 13}, "interband_ε2": {"0.5 eV": 13, "0.75 eV": 13, "1 eV": 21, "1.25 eV": 19, "1.5 eV": 16, "2 eV": 12, "3 eV": 10, "5 eV": 5.4}, "plasmonic_quality_−ε1/ε2_at_633_nm": 0.53, "colour_CIELAB": {"L*": 79, "a*": 2, "b*": 6, "C*": 7}, "sunlight_absorbed_by_an_opaque_piece_percent": 34, "daylight_through_a_10_nm_film_percent": 34, "width_of_hyperbolic_range_eV": 0.0, "absorption_of_a_small_sphere_in_water_um2_per_um3": {"400 to 700 nm": 22, "700 to 1350 nm": 5.3}, "mean_interband_ε2_from_800_to_2500_nm": 17}, "structure": {"cell": {"a": 8.713, "c": 3.917}, "sites": [["Pd", "8h", 0.3351, 0.3351, 0], ["Au", "8i", 0.3312, 0, 0], ["In", "2a", 0, 0, 0]], "relaxed_in": "r²SCAN", "starting_structure": "a calculated one from the Alexandria database"}, "ground_state": {"method": "r²SCAN", "program": "dft", "energy_above_hull_meV_per_atom": 19, "magnetic_order": "none"}, "notes_on_the_results": {"notes": ["The free electrons' plasma energy is 6.85 eV (6.6 across c and 7.4 along c). The plasmon is given for light polarised along c, where the crystal conducts best. That polarisation's ε₁ first rises through zero at 5.47 eV, but with an ε₂ of 4.9 that is too damped to count as a plasmon. With such a loss a zero counts only if its width is under a fifth of its energy, and this one's width is more than that energy. That polarisation has no plasmon up to 24 eV.", "Up to 8 eV, the mean ε₂ of the transitions between bands has a local peak of 21 at 1.0 eV. For light polarised along c, the ε₂ of the transitions between bands is already over 1 at 0.3 eV, the lowest energy that is looked at, so no onset is given.", "At 633 nm, depending on the polarisation, it reflects 58% across c and 63% along c, a contrast of 5 points.", "The absorption of a small sphere of it in water has no strong, clear peak between 0.5 and 5 eV, but rises to 74 μm² per μm³ by 5 eV. The sphere's plasmon needs ε₁ near −3.5 and a small ε₂.", "From 6.70 eV to 7.28 eV, ε₁ is negative for one polarisation and positive for another, and that is the widest of several such stretches. But to count as hyperbolic it has to be larger in size than ε₂ in both, and no such range is 0.05 eV wide. Within that stretch it comes nearest at 6.96 eV, where ε is 0.15 + 4.4i across c and −0.14 + 4.1i along c."]}, "run_times": {"this_property": ["r²SCAN single point with independent-particle optics (9 atoms, 375 k-points, 147 bands, k·p interpolation between the k-points): 2.1 min on 4 vCPUs (AMD EPYC)."]}}